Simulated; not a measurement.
{"formula": "NiPd3", "space_group": "Pmm2", "property": "electric field gradients and quadrupole couplings", "method": {"name": "r²SCAN", "program": "our DFT code", "known_error": "In our tests on 74 crystals, none a known magnet or with a U, 83 quadrupole couplings lay typically 10% from the measured ones, but small ones can be far off, and in four salts with nearly degenerate d orbitals Fe's Mössbauer splittings were mostly 1.6 to 3 times too large."}, "notes": ["The gradients are for atoms at rest. Vzz is the tensor's principal value of largest size. A coupling is the size of eQVzz/h, for the isotope's tabulated quadrupole moment Q (Stone, IAEA, INDC(NDS)-0833, 2021). A site's number counts its element's sites in the structure's order.", "The gradient at Ni is less sure than the known error says. In our repeats of gradients over 0.3 × 10²¹ V/m² that passed our other checks, our DFT code's and VASP's sizes differed by over a quarter at 17 of 48 sites of Ni and 12 of 44 of Ir, against 4% of all others.", "The gradients are those of the magnetic state, whose order, uneven filling of the orbitals or slight distortion can give a site a gradient or an asymmetry that the structure's symmetry forbids. Where it makes a site's atoms differ, the largest is given. An NQR line leaves out the hyperfine field of that order, which would split it.", "The remaining notes are on the crystal's structure and ground state.", "r²SCAN can give a metal moments that are too large, or that the real one lacks, and can choose the wrong order."], "caution": "Some of these results are doubtful; see the notes after them.", "structure": {"cell": {"a": 2.723, "b": 4.486, "c": 4.649}, "sites": [["Ni", "1a", 0, 0, 0], ["Pd", "1b", 0, 0.5, 0.3266], ["Pd", "1c", 0.5, 0, 0.4928], ["Pd", "1d", 0.5, 0.5, 0.8326]], "relaxed_in": "r²SCAN", "starting_structure": "a calculated one from the Alexandria database"}, "values": {"sites": {"Ni": {"Vzz_1e21_V_per_m2": 0.16, "asymmetry": 0.88, "Vzz_axis": "along a (towards a neighbouring Ni)", "isotope": "61Ni", "quadrupole_coupling_size_MHz": 0.613, "highest_NQR_line_MHz": 0.343}, "Pd1": {"Vzz_1e21_V_per_m2": -2.58, "asymmetry": 0.64, "isotope": "105Pd", "quadrupole_coupling_size_MHz": 41.1, "highest_NQR_line_MHz": 11.5}, "Pd2": {"Vzz_1e21_V_per_m2": 3.08, "asymmetry": 0.85, "isotope": "105Pd", "quadrupole_coupling_size_MHz": 49.2, "highest_NQR_line_MHz": 13.3}, "Pd3": {"Vzz_1e21_V_per_m2": 1.05, "asymmetry": 0.16, "isotope": "105Pd", "quadrupole_coupling_size_MHz": 16.7, "highest_NQR_line_MHz": 4.99}}}, "ground_state": {"method": "r²SCAN", "program": "our DFT code", "energy_above_hull_meV_per_atom": 76, "magnetic_order": "ferromagnetic"}, "notes_on_the_results": {"notes": ["By Löwdin's projections, Ni's d orbitals hold 8.64 electrons, and dxy + dx²−y² − (dxz + dyz)/2 − dz² is −0.24, with z along the axis of Vzz. These counts move charge from anions to cations, so they compare only between sites with like neighbours, and to about 0.03 electron. A positive imbalance makes Vzz more positive, but uneven p orbitals, which aren't counted, often outweigh it.", "The gradient at Pd1, Pd2 and Pd3 is what is left of large parts that cancel. In our repeats of gradients over 0.3 × 10²¹ V/m² that passed our other checks, our DFT code's and VASP's sizes differed by over a quarter at 3 of 36 sites of Pd and 12 of 55 of Pt.", "At Pd1, Pd2 and Pd3, a coarser mesh of k-points may change the gradient by up to a quarter, or by 0.04 × 10²¹ V/m² where it is small.", "Where the asymmetry is near 1, Vzz's sign and axis say little.", "The remaining notes are on the crystal's structure and ground state.", "The crystal lies 76 meV per atom above another structure of this formula, one built by analogy with a form of NiPdPt₂, in space group P4/mmm."]}, "run_times": {"this_property": ["Our DFT code, r²SCAN single point with electric field gradients, with its SCF unconverged, 2 runs (4 atoms, 17,748 k-points, spin-polarised): 18 to 50 min each on 16 vCPUs (Intel Xeon).", "Our DFT code, r²SCAN single point with electric field gradients (4 atoms, 17,748 k-points, spin-polarised): 12 min on 32 vCPUs (Intel Xeon).", "Our DFT code, r²SCAN single point with electric field gradients (4 atoms, 6,480 k-points, spin-polarised): 13 min on 16 vCPUs (Intel Xeon).", "Our DFT code, r²SCAN single point (4 atoms, 3,584 k-points, spin-polarised): 8.8 min on 16 vCPUs (Intel Xeon).", "Together these used 31 vCPU-hours."]}}